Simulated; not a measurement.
{"formula": "CoGaCrO4", "space_group": "P4_122", "property": "magnetic ground state among collinear orders", "method": {"name": "r²SCAN+U (U = 2.3 eV on Co and 1 eV on Cr)", "program": "dft", "known_error": "On oxides and halides with a U in our tests, it told rightly whether a magnet has a net moment or is an antiferromagnet in 158 of 184, missed measured ordered moments by 0.3 μB on average, and gave an order to 10 of 11 that really have none. Its competing phases and elements may have used any of our builds. Put on one zero, their energies agreed within 0.13 meV per atom in nine of ten, but about one magnetic run in fifty ended in another state."}, "notes": ["The moments are spins alone, and a site's is that within a sphere whose radius is about 0.4 of its atom's shortest bond.", "A label such as O2 counts that element's sites, in the structure's order.", "In our tests on oxides, the gap in r²SCAN with a U missed measured ones by 0.5 eV on average, and was about as often too wide as too narrow."], "caution": "Some of these results are doubtful; see the notes after them.", "values": {"magnetic_order": "antiferromagnetic", "kind_of_order_is_decided_in_this_method": true, "net_moment_μB_per_formula_unit": 0.0, "site_moments_μB": {"Co": [2.6, -2.6], "Cr": [2.43, -2.43], "O2": [0.03, -0.03]}, "list_of_orders": [{"order": "the ground state's order (spins opposed in all of the Co–Co pairs at 2.90 Å, all of the Cr–Cr pairs at 2.96 Å, none at 5.06 Å and 2/3 at 5.10 Å)", "energy_meV_per_magnetic_atom": -7.4}, {"order": "spins opposed in half of the Co–Co pairs at 2.90 Å, all of the Cr–Cr pairs at 2.96 Å, none at 5.06 Å and 2/3 at 5.10 Å", "energy_meV_per_magnetic_atom": -4.1}, {"order": "spins opposed in all of the Co–Co pairs at 2.90 Å, all of the Cr–Cr pairs at 2.96 Å, all at 5.06 Å and none at 5.10 Å", "energy_meV_per_magnetic_atom": -3.4}, {"order": "parallel spins", "energy_meV_per_magnetic_atom": 0}, {"order": "Co opposed to Cr", "energy_meV_per_magnetic_atom": 7.0}]}, "structure": {"cell": {"a": 5.899, "c": 8.262}, "sites": [["Co", "4a", 0, 0.246, 0], ["Ga", "4c", 0.2532, 0.2532, 0.375], ["Cr", "4b", 0.5, 0.2486, 0], ["O", "8d", 0.0099, 0.2624, 0.7488], ["O", "8d", 0.2615, 0.4901, 0.9908]], "relaxed_in": "r²SCAN+U (U = 2.3 eV on Co and 1 eV on Cr)", "starting_structure": "a calculated one from the Open Quantum Materials Database"}, "ground_state": {"method": "r²SCAN+U", "program": "dft", "energy_above_hull_meV_per_atom": 19}, "notes_on_the_results": {"notes": ["By their coarse meshes of k-points, the list's energies can be several meV off.", "Spins are opposed in all of the Co–Co pairs at 2.91 Å and in all of the Cr–Cr pairs at 2.94 Å. The spins form alternating (001) layers, 2.1 Å apart.", "This is the lowest state found from 38 collinear starts. The list's distances and energies, per Co or Cr atom, are from rougher runs with fewer k-points, on the structure relaxed from parallel spins. With the two compared states relaxed and with the full k-points, this state lies 8.2 meV per Co or Cr atom below parallel spins. The list leaves out further states, from −3.2 up.", "The electrons with a U may settle in several states, and this is the lowest that a search found in this cell."]}}